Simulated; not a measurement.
{"formula": "MgCr2O2(PO4)2", "space_group": "P1", "property": "electric field gradients and quadrupole couplings", "method": {"name": "r²SCAN+U (U = 1 eV on Cr)", "program": "dft", "known_error": "In our tests on 74 crystals, none a known magnet or with a U, 83 quadrupole couplings lay typically 10% from the measured ones, but small ones can be far off, and in four salts with nearly degenerate d orbitals Fe's Mössbauer splittings were mostly 1.6 to 3 times too large."}, "notes": ["The gradients are for atoms at rest. Vzz is the tensor's principal value of largest size. A coupling is the size of eQVzz/h, for the isotope's tabulated quadrupole moment Q (Stone, IAEA, INDC(NDS)-0833, 2021). A site's number counts its element's sites in the structure's order.", "The gradients are those of the magnetic state, whose order, uneven filling of the orbitals or slight distortion can give a site a gradient or an asymmetry that the structure's symmetry forbids. Where it makes a site's atoms differ, the largest is given. An NQR line leaves out the hyperfine field of that order, which would split it.", "The remaining notes are on the crystal's structure and ground state.", "r²SCAN+U can choose the wrong magnetic order, or give one to a crystal that really has none."], "caution": "Some of these results are doubtful; see the notes after them.", "values": {"sites": {"Mg": {"Vzz_1e21_V_per_m2": -2.23, "asymmetry": 0.72, "Vzz_axis": "towards a neighbouring O", "isotope": "25Mg", "quadrupole_coupling_size_MHz": 10.7, "highest_NQR_line_MHz": 2.98}, "Cr1": {"Vzz_1e21_V_per_m2": -6.28, "asymmetry": 0.32, "isotope": "53Cr", "quadrupole_coupling_size_MHz": 22.8, "highest_NQR_line_MHz": 11.6}, "Cr2": {"Vzz_1e21_V_per_m2": -7.02, "asymmetry": 0.11, "isotope": "53Cr", "quadrupole_coupling_size_MHz": 25.5, "highest_NQR_line_MHz": 12.8}, "P1": {"Vzz_1e21_V_per_m2": -1.45, "asymmetry": 0.65}, "P2": {"Vzz_1e21_V_per_m2": 1.62, "asymmetry": 1.0}, "O1": {"Vzz_1e21_V_per_m2": 10.5, "asymmetry": 0.41, "isotope": "17O", "quadrupole_coupling_size_MHz": 6.48, "highest_NQR_line_MHz": 1.89}, "O2": {"Vzz_1e21_V_per_m2": 10.4, "asymmetry": 0.21, "isotope": "17O", "quadrupole_coupling_size_MHz": 6.41, "highest_NQR_line_MHz": 1.91}, "O3": {"Vzz_1e21_V_per_m2": 11.3, "asymmetry": 0.1, "isotope": "17O", "quadrupole_coupling_size_MHz": 6.98, "highest_NQR_line_MHz": 2.09}, "O4": {"Vzz_1e21_V_per_m2": 9.53, "asymmetry": 0.62, "isotope": "17O", "quadrupole_coupling_size_MHz": 5.9, "highest_NQR_line_MHz": 1.66}, "O5": {"Vzz_1e21_V_per_m2": 10.3, "asymmetry": 0.18, "isotope": "17O", "quadrupole_coupling_size_MHz": 6.39, "highest_NQR_line_MHz": 1.91}, "O6": {"Vzz_1e21_V_per_m2": 9.39, "asymmetry": 0.67, "isotope": "17O", "quadrupole_coupling_size_MHz": 5.81, "highest_NQR_line_MHz": 1.62}, "O7": {"Vzz_1e21_V_per_m2": 4.44, "asymmetry": 0.27, "isotope": "17O", "quadrupole_coupling_size_MHz": 2.75, "highest_NQR_line_MHz": 0.812}, "O8": {"Vzz_1e21_V_per_m2": 4.46, "asymmetry": 0.29, "isotope": "17O", "quadrupole_coupling_size_MHz": 2.76, "highest_NQR_line_MHz": 0.814}, "O9": {"Vzz_1e21_V_per_m2": 9.65, "asymmetry": 0.69, "isotope": "17O", "quadrupole_coupling_size_MHz": 5.98, "highest_NQR_line_MHz": 1.66}, "O10": {"Vzz_1e21_V_per_m2": 9.89, "asymmetry": 0.6, "isotope": "17O", "quadrupole_coupling_size_MHz": 6.12, "highest_NQR_line_MHz": 1.73}}}, "structure": {"cell": {"a": 5.179, "b": 5.268, "c": 6.836, "alpha": 106.98, "beta": 107.24, "gamma": 98.04}, "sites": [["Mg", "1a", 0, 0, 0], ["Cr", "1a", 0.7344, 0.3684, 0.7743], ["Cr", "1a", 0.7445, 0.3886, 0.2851], ["P", "1a", 0.0751, 0.0111, 0.5338], ["P", "1a", 0.4181, 0.7342, 0.0273], ["O", "1a", 0.0489, 0.7051, 0.4302], ["O", "1a", 0.1089, 0.6311, 0.8767], ["O", "1a", 0.3738, 0.1477, 0.6898], ["O", "1a", 0.428, 0.0412, 0.1315], ["O", "1a", 0.4813, 0.5864, 0.19], ["O", "1a", 0.6257, 0.7098, 0.9039], ["O", "1a", 0.6776, 0.412, 0.5212], ["O", "1a", 0.8348, 0.3153, 0.0406], ["O", "1a", 0.893, 0.0534, 0.6812], ["O", "1a", 0.9875, 0.1292, 0.3478]], "relaxed_in": "r²SCAN+U (U = 1 eV on Cr)", "starting_structure": "a calculated one from the Materials Project"}, "ground_state": {"method": "r²SCAN+U", "program": "dft", "energy_above_hull_meV_per_atom": 36, "magnetic_order": "ferromagnetic"}, "notes_on_the_results": {"notes": ["Where the asymmetry is near 1, Vzz's sign and axis say little.", "The remaining notes are on the crystal's structure and ground state.", "The crystal's relaxation moved far from the starting structure.", "Learned potentials relaxed some other structures of this formula and put them higher, and DFT didn't calculate them, so one may still be lower.", "The electrons with a U may settle in several states, and this is the lowest that a search found in this cell.", "In our tests on oxides of tetravalent or pentavalent Cr, so narrow a gap in r²SCAN with a U was typically a quarter of HSE06's. So it may be several times too narrow, though the only one that we could set against measurement was too wide."]}, "run_times": {"this_property": ["r²SCAN+U single point with electric field gradients (15 atoms, 245 k-points, spin-polarised): 52 s on 16 vCPUs (AMD EPYC)."]}}